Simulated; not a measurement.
{"formula": "BaCa2Mg", "space_group": "P4/mmm", "property": "electric field gradients and quadrupole couplings", "method": {"name": "r²SCAN", "program": "dft", "known_error": "In our tests on 74 crystals, none a known magnet or with a U, 83 quadrupole couplings lay typically 10% from the measured ones, but small ones can be far off, and in four salts with nearly degenerate d orbitals Fe's Mössbauer splittings were mostly 1.6 to 3 times too large."}, "notes": ["The gradients are for atoms at rest. Vzz is the tensor's principal value of largest size. A coupling is the size of eQVzz/h, for the isotope's tabulated quadrupole moment Q (Stone, IAEA, INDC(NDS)-0833, 2021)."], "caution": "Some of these results are doubtful; see the notes after them.", "values": {"sites": {"Ba": {"Vzz_1e21_V_per_m2": -10.1, "asymmetry": 0.0, "isotope": "137Ba", "quadrupole_coupling_size_MHz": 57.7, "highest_NQR_line_MHz": 28.9}, "Ca": {"Vzz_1e21_V_per_m2": -0.47, "asymmetry": 0.0, "isotope": "43Ca", "quadrupole_coupling_size_MHz": 0.466, "highest_NQR_line_MHz": 0.1}, "Mg": {"Vzz_1e21_V_per_m2": 0.38, "asymmetry": 0.0, "Vzz_axis": "along c", "isotope": "25Mg", "quadrupole_coupling_size_MHz": 1.84, "highest_NQR_line_MHz": 0.553}}}, "structure": {"cell": {"a": 3.996, "c": 10.66}, "sites": [["Ba", "1a", 0, 0, 0], ["Ca", "2h", 0.5, 0.5, 0.3128], ["Mg", "1b", 0, 0, 0.5]], "relaxed_in": "r²SCAN", "starting_structure": "a calculated one from the Alexandria database"}, "ground_state": {"method": "r²SCAN", "program": "dft", "energy_above_hull_meV_per_atom": 44, "magnetic_order": "antiferromagnetic"}, "notes_on_the_results": {"notes": ["The run for the nuclei lost most of the crystal's weak moments, so its values aren't those of the magnetic state.", "At Ba and Ca, a coarser mesh of k-points may change the gradient by up to a quarter, or by 0.04 × 10²¹ V/m² where it is small.", "The remaining notes are on the crystal's structure and ground state.", "Another structure of this formula, one from Alexandria in space group P4mm, lies 13 meV per atom below the crystal.", "Only some starts reach its moments, and DFT often gives such a metal moments that the real one lacks, so this one's may not be real."]}, "run_times": {"this_property": ["r²SCAN single point with electric field gradients, 2 runs (8 atoms, spin-polarised): 53 s (512 k-points) and 62 s (1,156 k-points) on 16 vCPUs."]}}